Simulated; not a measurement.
{"case": "Al in place of Si at the interface of MoSi₂(110) on Si(001)", "method": "The results below are calculated by density functional theory, and not measured. Each follows the name of its functional. The learned potential PET-MAD relaxed 274 starting structures. From its lowest and displacements of the best, r²SCAN in our DFT code (PAW, 500 eV, Gaussian smearing of 0.1 eV) relaxed 26 to 0.02 eV/Å on a shifted 3×2 k-mesh, and gave the listed sites' values on 6×4. The slab has a dipole correction. Its two ends are held, at the distance that PET-MAD's relaxation or else the clean cell gave, unless r²SCAN's stress across it was over 0.3 GPa and so reset that. HSE06, also in our DFT code, ran on the whole cell at r²SCAN's structures. Its value is its difference from r²SCAN on 3×2, added to r²SCAN's. Taking that on 2×1 instead moves the energies and shifts that are given by up to 0.08 eV. Band edges are the bulk crystal's in the same functional, placed in the cell by the potential at its atoms. For the lower density, only each region's lowest site, and any undistorted rival of a distorted one, were relaxed again by r²SCAN in a wider cell, with spin where they had it and values on 2×3. The meshes leave a change of under about 0.03 eV between the densities unresolved. A site has spin only where a moment is given. Nothing has spin–orbit coupling.", "check_against_measurements": "This method failed its check against measurements: r²SCAN missed 14 segregation and partition energies at silicides and germanides by 0.46 eV (root mean square), against 0.28 eV for guessing zero, though nearly all of those rest on one study each and about half weren't at equilibrium. Its shifts at the lowest site missed 22 measured changes in the effective barrier, mostly at unknown densities of dopant, by 0.26 eV, against 0.29 eV for guessing no change, and had the right sign for only 11 of the 15 that were 0.1 eV or more. No measurement tested the segregation energy from the semiconductor's interior, which site is lowest, the barriers themselves, or any value in HSE06 or at the lower density.", "numerical_checks": "In 24 cases at contacts, r²SCAN single points in VASP came within 0.08 eV of our DFT code's for one segregation energy each and any shift, and a finer k-mesh moved those by up to 0.04 eV. A longer search found no lower site for that energy but for a form of Se in Si that only a dense sheet can take. A slab thinner by a fifth moved four dopants' energies at one contact by up to 0.07 eV from the semiconductor's interior and 0.13 eV from the metal's.", "limits": "This is one ordered interface at 0 K, with one dopant atom in each cell. It has no steps, dislocations, vacancies, clusters or second phases, which can dominate a real sample, and nothing tests whether so much of the dopant would dissolve.", "interface": "Calculated figures here are r²SCAN's, unless another method is named. MoSi₂ (C11b, space group I4/mmm, with a = 3.20 and c = 7.82 Å before straining) is laid with its (110) face on Si(001), and its [1 −1 1] direction along the semiconductor's [1 1 0]. The semiconductor has r²SCAN's own lattice, and the contact is strained to fit it, by +2.3% along that direction and −1.8% across it. This orientation was picked because it fits a small cell, and needn't be the one in which a real film grows. The Si ends in a plane of 6 Si, with 2 bonds between those atoms. The next plane has 2 Si, and the one over it 10 Si and 5 Mo. At the interface, 2 Si lie off the contact's own sites, and are counted with it. The bonds from the semiconductor to the contact, up to 1.2 times the sum of the covalent radii, are 8 Si–Si of 2.41 to 2.62 Å and 6 Si–Mo of 2.50 to 2.71 Å. The slab has 29 Å of the semiconductor under 15 Å of the contact. The contact's far face is held on the strained crystal's sites, and is bare. Hydrogen closes every bond of the semiconductor's far face. The learned potential PET-MAD searched over where each crystal ends and how the two lie, with single atoms of Mo and Si added or removed, and r²SCAN relaxed 10 of its lowest structures. The lowest of those was taken. Short anneals with that potential then found no lower arrangement of the same atoms, and in r²SCAN another is only 0.15 eV higher. The search may have missed a lower structure, and kept only abrupt ones, so any mixing or further reaction of the two crystals is left out. The structure wasn't compared with a measured one.", "definitions": "The segregation energy is that of the cell with Al on the lowest site found at the interface, less that with it on the lowest found in one side's interior, both in place of Si. It is negative where the dopant prefers the interface, which reaches from about 3.7 Å under the boundary to 3.2 Å over it. The boundary is the height at which Si, below, meets MoSi₂. The energies in sites count from that lowest site at the interface. Every cell is neutral and has one dopant, so in an interior too the dopants form a sheet. Its carriers can pass to the other side, 1 to 2 nm away, so that reference isn't a bulk crystal's at a set Fermi level. The shift is the doped cell's barrier for electrons less the clean cell's, from the electrostatic potential at the deep atoms of each side, so that it includes any band bending in the first 1 to 2 nm. The barrier for holes changes by as much the other way. A barrier lies between the Fermi level and a band edge of bulk Si, and is negative where the Fermi level is in that band. Al was also tried in place of Mo or as an interstitial, with DFT only where the potential put that near the lowest. Sites that replace different atoms are compared at the chemical potentials that the crystals Si and MoSi₂ set.", "dopant_density_in_1e14_per_cm2": 1.12, "segregation_energy_eV": {"from the interior of Si": {"r2SCAN": -1.48, "HSE06": -1.69}, "from the interior of MoSi₂": {"r2SCAN": -0.38, "HSE06": -0.47}}, "electron_barrier_shift_eV": {"r2SCAN": -0.03, "HSE06": -0.03}, "lowest_site_at_the_interface": {"relaxed_in": "r2SCAN", "place": "the second atomic layer of MoSi₂", "sort": "in place of Si", "height_over_the_boundary_A": 1.7, "neighbours": "5 Si at 2.55 to 2.84 Å and 4 Mo at 2.65 to 2.90 Å", "replaces_atom": 174}, "partition_energy_eV": {"inside MoSi₂ less inside Si": {"r2SCAN": -1.1, "HSE06": -1.22}}, "barriers_eV": {"r2SCAN": {"clean": {"for electrons": 0.61, "for holes": 0.17}, "doped": {"for electrons": 0.58, "for holes": 0.2}}, "HSE06": {"clean": {"for electrons": 0.82, "for holes": 0.33}, "doped": {"for electrons": 0.79, "for holes": 0.36}}}, "at_a_lower_density_in_r2SCAN": {"dopant_density_in_1e14_per_cm2": 0.56, "segregation_energy_eV": {"from the interior of Si": -1.51, "from the interior of MoSi₂": -0.38}, "electron_barrier_shift_eV": -0.01, "neighbours_at_the_interface": "5 Si at 2.56 to 2.81 Å and 4 Mo at 2.65 to 2.89 Å"}, "sites": [{"relaxed_in": "r2SCAN", "place": "the interior of Si", "sort": "in place of Si", "height_over_the_boundary_A": -15.2, "neighbours": "4 Si at 2.42 Å", "replaces_atom": 63, "counts_as_the_interface": false, "energy_eV": {"r2SCAN": 1.48, "HSE06": 1.69}, "raises_the_upper_ends_levels_against_the_lowers_by_eV": {"r2SCAN": -0.25}}, {"relaxed_in": "r2SCAN", "place": "the seventh atomic layer of Si", "sort": "in place of Si", "height_over_the_boundary_A": -8.4, "neighbours": "4 Si at 2.42 to 2.43 Å", "replaces_atom": 108, "counts_as_the_interface": false, "energy_eV": {"r2SCAN": 1.41}, "raises_the_upper_ends_levels_against_the_lowers_by_eV": {"r2SCAN": -0.17}}, {"relaxed_in": "r2SCAN", "place": "the third atomic layer of Si", "sort": "in place of Si", "height_over_the_boundary_A": -2.9, "neighbours": "4 Si at 2.42 to 2.56 Å", "replaces_atom": 124, "counts_as_the_interface": true, "energy_eV": {"r2SCAN": 0.62, "HSE06": 0.66}, "electron_barrier_shift_eV": {"r2SCAN": 0.08, "HSE06": 0.1}}, {"relaxed_in": "r2SCAN", "place": "the first atomic layer of Si", "sort": "in place of Si", "height_over_the_boundary_A": -0.3, "neighbours": "3 Si at 2.39 to 2.56 Å and 1 Mo at 2.64 Å", "replaces_atom": 114, "counts_as_the_interface": true, "energy_eV": {"r2SCAN": 0.5}, "electron_barrier_shift_eV": {"r2SCAN": 0.02}}, {"relaxed_in": "r2SCAN", "place": "the second atomic layer of MoSi₂", "sort": "in place of Si", "height_over_the_boundary_A": 1.7, "neighbours": "5 Si at 2.49 to 2.86 Å and 4 Mo at 2.63 to 2.94 Å", "replaces_atom": 147, "counts_as_the_interface": true, "energy_eV": {"r2SCAN": 0.09}, "electron_barrier_shift_eV": {"r2SCAN": -0.02}}, {"relaxed_in": "r2SCAN", "place": "the second atomic layer of MoSi₂", "sort": "in place of Si", "height_over_the_boundary_A": 1.7, "neighbours": "5 Si at 2.55 to 2.84 Å and 4 Mo at 2.65 to 2.90 Å", "replaces_atom": 174, "counts_as_the_interface": true, "energy_eV": {"r2SCAN": 0.0, "HSE06": 0.0}, "electron_barrier_shift_eV": {"r2SCAN": -0.03, "HSE06": -0.03}}, {"relaxed_in": "r2SCAN", "place": "the second atomic layer of MoSi₂", "sort": "in place of Si", "height_over_the_boundary_A": 1.8, "neighbours": "6 Si at 2.58 to 2.79 Å and 4 Mo at 2.64 to 2.86 Å", "replaces_atom": 156, "counts_as_the_interface": true, "energy_eV": {"r2SCAN": 0.09, "HSE06": 0.14}, "electron_barrier_shift_eV": {"r2SCAN": -0.02, "HSE06": -0.02}}, {"relaxed_in": "r2SCAN", "place": "the second atomic layer of MoSi₂", "sort": "in place of Si", "height_over_the_boundary_A": 1.9, "neighbours": "4 Si at 2.57 to 2.68 Å and 4 Mo at 2.64 to 2.77 Å", "replaces_atom": 172, "counts_as_the_interface": true, "energy_eV": {"r2SCAN": 0.14}, "electron_barrier_shift_eV": {"r2SCAN": -0.02}}, {"relaxed_in": "r2SCAN", "place": "the interior of MoSi₂", "sort": "in place of Si", "height_over_the_boundary_A": 8.8, "neighbours": "5 Si at 2.57 to 2.65 Å and 5 Mo at 2.62 to 2.69 Å", "replaces_atom": 192, "counts_as_the_interface": false, "energy_eV": {"r2SCAN": 0.38, "HSE06": 0.47}}], "change_in_an_electrons_potential_energy": {"about": "In r²SCAN, with the dopant on that lowest site: the median over the other atoms in slices of 4 Å, against the deep atoms of Si.", "height_over_the_boundary_A": [-29, -26, -22, -18, -14, -10, -6, -2, 2, 5, 10, 14], "eV": [0.0, 0.0, 0.0, 0.0, 0.0, 0.0, 0.01, 0.02, 0.06, 0.04, 0.03, 0.02]}, "structures": {"about": "Cartesian positions in Å, both relaxed in r²SCAN. The doped one has the lowest site at the interface, and began from PET-MAD's relaxed structure. Atoms count from 1.", "cell": [[-7.6993, 0.0, 0.0], [-3.8496, -11.5489, 0.0], [0.0, 0.0, 58.7172]], "boundary_z": 36.64, "held_atoms": [1, 2, 9, 10, 17, 18, 25, 26, 33, 34, 41, 42, 49, 50, 51, 52, 53, 54, 55, 56, 57, 58, 59, 60, 198, 199, 200, 201, 202, 203, 210, 211, 212, 213, 214, 215, 222, 223, 224, 225, 226, 227, 234, 235, 236, 237, 238, 239, 246, 247, 248, 249, 250, 251], "clean": ["Si -3.856 -9.312 7.873", "Si -5.780 -1.961 9.158", "Si -5.780 -0.032 10.518", "Si -3.855 -3.843 11.878", "Si -3.855 -1.918 13.239", "Si -1.930 -5.771 14.599", "Si -1.930 -3.846 15.961", "Si -7.704 -7.695 17.320", "Si -3.856 -5.462 7.873", "Si -9.630 -9.660 9.159", "Si -9.630 -7.731 10.518", "Si -7.705 -11.543 11.878", "Si -7.705 -9.618 13.238", "Si -1.930 -1.921 14.600", "Si -5.779 -11.545 15.961", "Si -7.704 -3.846 17.322", "Si -7.705 -9.312 7.873", "Si -1.931 -1.961 9.158", "Si -1.931 -0.032 10.518", "Si -7.705 -3.843 11.878", "Si -7.705 -1.918 13.239", "Si -5.780 -5.771 14.599", "Si -5.780 -3.846 15.961", "Si -3.855 -7.696 17.321", "Si -7.705 -5.462 7.873", "Si -5.781 -9.660 9.159", "Si -5.780 -7.731 10.518", "Si -3.855 -11.543 11.878", "Si -3.855 -9.618 13.238", "Si -5.780 -1.921 14.600", "Si -9.629 -11.545 15.961", "Si -3.855 -3.846 17.322", "Si -7.705 -1.613 7.873", "Si -5.780 -5.810 9.159", "Si -5.780 -3.881 10.518", "Si -3.855 -7.693 11.878", "Si -3.855 -5.768 13.238", "Si -9.629 -9.621 14.599", "Si -9.630 -7.696 15.960", "Si -7.704 -11.544 17.322", "Si -3.856 -1.613 7.873", "Si -9.630 -5.810 9.159", "Si -1.930 -3.881 10.518", "Si -7.705 -7.693 11.878", "Si -7.705 -5.768 13.238", "Si -5.780 -9.621 14.599", "Si -5.780 -7.696 15.959", "Si -3.854 -11.544 17.322", "H -3.856 -7.839 7.670", "H -3.856 -9.879 6.500", "H -3.855 -6.029 6.500", "H -3.856 -3.989 7.670", "H -7.705 -7.839 7.670", "H -7.705 -9.879 6.500", "H -7.705 -3.989 7.671", "H -7.705 -6.029 6.500", "H -7.705 -0.140 7.669", "H -7.705 -2.180 6.500", "H -3.856 -0.140 7.670", "H -3.856 -2.179 6.500", "Si -7.704 -5.772 18.683", "Si -5.779 -9.619 20.045", "Si -5.778 -7.695 21.409", "Si -3.854 -11.541 22.764", "Si -3.854 -9.621 24.134", "Si -5.785 -1.925 25.479", "Si -5.780 -0.010 26.845", "Si -3.849 -3.821 28.200", "Si -7.704 -1.921 18.682", "Si -5.779 -5.772 20.044", "Si -5.779 -3.847 21.402", "Si -3.854 -7.694 22.774", "Si -3.852 -5.767 24.134", "Si -9.625 -9.623 25.494", "Si -9.617 -7.693 26.849", "Si -3.863 -0.011 28.216", "Si -3.855 -5.772 18.683", "Si -9.629 -9.618 20.045", "Si -9.629 -7.695 21.410", "Si -7.705 -11.545 22.766", "Si -7.702 -9.623 24.131", "Si -1.932 -1.921 25.478", "Si -1.936 -0.008 26.852", "Si -7.713 -3.837 28.231", "Si -3.854 -1.920 18.682", "Si -1.930 -5.773 20.044", "Si -1.930 -3.847 21.402", "Si -7.702 -7.695 22.771", "Si -7.700 -5.766 24.128", "Si -5.780 -9.624 25.497", "Si -5.778 -7.690 26.848", "Si -0.005 -0.020 28.202", "Si -7.704 -9.618 18.683", "Si -1.929 -1.920 20.044", "Si -5.780 -11.544 21.404", "Si -7.704 -3.845 22.762", "Si -7.707 -1.919 24.118", "Si -5.779 -5.762 25.495", "Si -5.787 -3.834 26.859", "Si -3.848 -7.688 28.197", "Si -3.854 -9.619 18.683", "Si -5.779 -1.920 20.044", "Si -9.629 -11.543 21.404", "Si -3.854 -3.849 22.763", "Si -3.858 -1.925 24.121", "Si -1.922 -5.766 25.491", "Si -1.924 -3.835 26.847", "Si -7.695 -7.692 28.221", "Si -3.836 -1.923 29.603", "Si -1.973 -5.756 30.933", "Si -1.922 -3.853 32.334", "Si -7.795 -7.653 33.459", "Si -7.775 -5.882 34.981", "Si -6.288 -8.710 36.560", "Si -7.705 -9.632 29.564", "Si -1.915 -1.905 30.991", "Si -5.693 -11.505 32.349", "Si -7.692 -3.898 33.704", "Si -7.542 -2.010 35.078", "Si -5.976 -6.318 36.410", "Si -7.694 -1.919 29.611", "Si -5.763 -5.743 30.910", "Si -5.752 -3.871 32.350", "Si -4.010 -7.735 33.654", "Si -3.949 -5.806 35.091", "Si -9.625 -8.876 36.279", "Si -3.852 -9.633 29.526", "Si -5.756 -1.939 30.973", "Si -9.564 -11.528 32.285", "Si -3.821 -3.825 33.734", "Si -3.722 -1.792 35.027", "Si -9.705 -6.485 36.242", "Si -3.859 -5.746 29.537", "Si -9.650 -9.627 30.901", "Si -9.777 -7.708 32.252", "Si -7.647 -11.451 33.667", "Si -7.757 -9.443 34.928", "Si -1.781 -1.751 36.389", "Si -7.719 -5.766 29.590", "Si -5.757 -9.648 30.892", "Si -5.836 -7.704 32.189", "Si -7.574 -0.044 33.706", "Si -3.810 -9.670 35.106", "Si -5.587 -1.819 36.459", "Si -7.582 -3.050 38.649", "Mo -10.034 -7.574 38.612", "Si -8.727 -5.231 38.451", "Si -1.766 -1.847 40.937", "Mo -4.283 -6.435 40.936", "Si -3.026 -4.115 40.914", "Si -3.675 -0.670 43.191", "Mo -6.232 -5.285 43.190", "Si -4.949 -2.950 43.187", "Si -3.536 -5.362 38.739", "Mo -6.191 -9.890 38.767", "Si -4.864 -7.569 38.569", "Si -5.599 -4.145 40.949", "Mo -8.162 -8.740 40.895", "Si -6.857 -6.423 40.871", "Si -7.522 -2.990 43.167", "Mo -10.075 -7.588 43.182", "Si -8.795 -5.267 43.167", "Si -3.630 -9.902 38.716", "Mo -2.417 -2.957 38.682", "Si -1.130 -0.745 38.779", "Si -5.584 -8.735 40.898", "Mo -4.311 -1.810 40.958", "Si -6.887 -11.038 40.931", "Si -7.519 -7.608 43.149", "Mo -6.235 -0.658 43.192", "Si -8.792 -9.876 43.158", "Si -7.470 -7.570 38.577", "Mo -6.272 -0.667 38.702", "Si -8.763 -9.938 38.477", "Si -9.408 -6.447 40.850", "Mo -4.311 -11.044 40.942", "Si -3.007 -8.715 40.914", "Si -3.665 -5.300 43.170", "Mo -6.231 -9.895 43.188", "Si -4.942 -7.570 43.176", "Si -3.705 -0.643 38.687", "Mo -6.192 -5.267 38.728", "Si -5.084 -2.856 38.810", "Si -9.449 -11.054 40.876", "Mo -8.165 -4.115 40.942", "Si -6.892 -1.793 40.904", "Si -3.665 -9.913 43.171", "Mo -2.387 -2.968 43.197", "Si -1.095 -0.643 43.184", "Si -4.937 -10.931 36.826", "Si -4.473 -4.067 36.985", "Si -9.444 -11.068 45.432", "Mo -8.157 -4.126 45.445", "Si -6.870 -1.796 45.433", "Si -3.668 -9.914 47.696", "Mo -2.382 -2.969 47.702", "Si -1.094 -0.642 47.696", "Si -5.594 -8.762 49.956", "Mo -4.307 -1.814 49.956", "Si -6.870 -11.035 49.956", "Si -7.518 -7.607 52.217", "Mo -6.231 -0.659 52.217", "Si -8.794 -9.880 52.217", "Si -1.745 -1.833 45.438", "Mo -4.306 -6.435 45.447", "Si -3.021 -4.109 45.437", "Si -3.670 -0.676 47.697", "Mo -6.232 -5.280 47.701", "Si -4.945 -2.953 47.697", "Si -9.443 -11.072 49.956", "Mo -8.156 -4.124 49.956", "Si -6.870 -1.796 49.956", "Si -3.668 -9.917 52.217", "Mo -2.382 -2.969 52.217", "Si -1.095 -0.641 52.217", "Si -9.442 -6.452 45.432", "Mo -4.308 -11.051 45.446", "Si -3.017 -8.724 45.429", "Si -3.669 -5.297 47.697", "Mo -6.232 -9.898 47.702", "Si -4.944 -7.572 47.696", "Si -5.594 -4.143 49.956", "Mo -8.156 -8.744 49.956", "Si -6.870 -6.415 49.956", "Si -7.518 -2.988 52.217", "Mo -10.081 -7.589 52.217", "Si -8.794 -5.261 52.217", "Si -5.596 -4.145 45.436", "Mo -8.155 -8.744 45.442", "Si -6.871 -6.419 45.432", "Si -7.519 -2.987 47.696", "Mo -10.081 -7.589 47.701", "Si -8.794 -5.263 47.695", "Si -1.744 -1.833 49.956", "Mo -4.307 -6.434 49.956", "Si -3.020 -4.106 49.956", "Si -3.668 -0.678 52.217", "Mo -6.231 -5.279 52.217", "Si -4.944 -2.951 52.217", "Si -5.593 -8.759 45.435", "Mo -4.308 -1.815 45.451", "Si -6.869 -11.033 45.438", "Si -7.519 -7.606 47.695", "Mo -6.232 -0.659 47.701", "Si -8.794 -9.881 47.695", "Si -9.443 -6.452 49.956", "Mo -4.307 -11.053 49.956", "Si -3.020 -8.725 49.956", "Si -3.668 -5.297 52.217", "Mo -6.231 -9.899 52.217", "Si -4.944 -7.570 52.217"], "doped": ["Si -3.856 -9.312 7.827", "Si -5.780 -1.961 9.112", "Si -5.784 -0.032 10.472", "Si -3.860 -3.842 11.833", "Si -3.862 -1.917 13.194", "Si -1.938 -5.768 14.555", "Si -1.941 -3.843 15.917", "Si -7.716 -7.692 17.277", "Si -3.856 -5.462 7.827", "Si -9.630 -9.660 9.113", "Si -9.633 -7.730 10.473", "Si -7.709 -11.542 11.833", "Si -7.712 -9.616 13.193", "Si -1.938 -1.918 14.556", "Si -5.790 -11.542 15.917", "Si -7.716 -3.843 17.279", "Si -7.705 -9.312 7.827", "Si -1.931 -1.961 9.112", "Si -1.934 -0.032 10.472", "Si -7.709 -3.842 11.833", "Si -7.712 -1.917 13.194", "Si -5.788 -5.768 14.555", "Si -5.790 -3.844 15.917", "Si -3.867 -7.692 17.277", "Si -7.705 -5.462 7.827", "Si -5.781 -9.660 9.113", "Si -5.784 -7.730 10.473", "Si -3.860 -11.542 11.833", "Si -3.862 -9.616 13.193", "Si -5.788 -1.919 14.556", "Si -9.640 -11.542 15.917", "Si -3.866 -3.842 17.279", "Si -7.705 -1.613 7.827", "Si -5.780 -5.810 9.113", "Si -5.783 -3.880 10.473", "Si -3.860 -7.692 11.833", "Si -3.862 -5.766 13.194", "Si -9.637 -9.618 14.555", "Si -9.640 -7.693 15.916", "Si -7.716 -11.540 17.279", "Si -3.856 -1.613 7.827", "Si -9.630 -5.810 9.113", "Si -1.934 -3.880 10.473", "Si -7.709 -7.691 11.833", "Si -7.712 -5.766 13.194", "Si -5.788 -9.618 14.555", "Si -5.790 -7.693 15.916", "Si -3.866 -11.541 17.279", "H -3.856 -7.839 7.625", "H -3.856 -9.879 6.454", "H -3.855 -6.029 6.454", "H -3.856 -3.989 7.624", "H -7.705 -7.839 7.624", "H -7.705 -9.879 6.454", "H -7.705 -3.989 7.625", "H -7.705 -6.029 6.454", "H -7.705 -0.140 7.624", "H -7.705 -2.180 6.454", "H -3.856 -0.140 7.625", "H -3.856 -2.179 6.454", "Si -7.719 -5.768 18.640", "Si -5.795 -9.613 20.003", "Si -5.796 -7.690 21.368", "Si -3.873 -11.535 22.722", "Si -3.875 -9.616 24.093", "Si -5.806 -1.917 25.436", "Si -5.804 -0.005 26.805", "Si -3.878 -3.809 28.166", "Si -7.718 -1.917 18.640", "Si -5.795 -5.768 20.002", "Si -5.797 -3.842 21.360", "Si -3.873 -7.688 22.733", "Si -3.875 -5.760 24.093", "Si -9.647 -9.618 25.454", "Si -9.642 -7.686 26.808", "Si -3.888 -0.006 28.176", "Si -3.869 -5.768 18.640", "Si -9.644 -9.612 20.003", "Si -9.647 -7.689 21.369", "Si -7.723 -11.539 22.723", "Si -7.724 -9.617 24.089", "Si -1.954 -1.913 25.436", "Si -1.961 -0.002 26.811", "Si -7.738 -3.823 28.188", "Si -3.869 -1.916 18.639", "Si -1.945 -5.768 20.002", "Si -1.948 -3.842 21.360", "Si -7.722 -7.688 22.731", "Si -7.723 -5.759 24.089", "Si -5.802 -9.617 25.455", "Si -5.803 -7.685 26.808", "Si -0.031 -0.014 28.162", "Si -7.719 -9.614 18.640", "Si -1.945 -1.916 20.001", "Si -5.797 -11.539 21.362", "Si -7.723 -3.840 22.720", "Si -7.728 -1.913 24.076", "Si -5.802 -5.755 25.456", "Si -5.811 -3.824 26.818", "Si -3.873 -7.682 28.157", "Si -3.869 -9.615 18.641", "Si -5.794 -1.916 20.001", "Si -9.647 -11.538 21.361", "Si -3.873 -3.843 22.721", "Si -3.879 -1.919 24.079", "Si -1.947 -5.757 25.453", "Si -1.952 -3.825 26.809", "Si -7.722 -7.686 28.181", "Si -3.873 -1.910 29.575", "Si -1.988 -5.739 30.886", "Si -1.941 -3.850 32.304", "Si -7.809 -7.667 33.433", "Si -7.771 -5.893 34.947", "Si -6.094 -8.869 36.406", "Si -7.738 -9.627 29.524", "Si -1.949 -1.899 30.960", "Si -5.758 -11.496 32.316", "Si -7.699 -3.902 33.664", "Si -7.575 -2.014 35.039", "Si -5.971 -6.391 36.376", "Si -7.730 -1.909 29.575", "Si -5.787 -5.731 30.864", "Si -5.772 -3.859 32.305", "Si -4.018 -7.666 33.567", "Si -3.981 -5.778 35.058", "Si -9.725 -8.762 36.198", "Si -3.881 -9.628 29.487", "Si -5.800 -1.918 30.944", "Si -9.633 -11.510 32.272", "Si -3.846 -3.804 33.696", "Si -3.742 -1.781 35.003", "Si -9.718 -6.407 36.211", "Si -3.881 -5.740 29.496", "Si -9.681 -9.623 30.863", "Si -9.778 -7.692 32.197", "Si -7.711 -11.440 33.644", "Si -7.809 -9.449 34.929", "Si -1.801 -1.789 36.376", "Si -7.740 -5.753 29.541", "Si -5.790 -9.645 30.850", "Si -5.863 -7.699 32.137", "Si -7.659 -0.013 33.694", "Si -3.950 -9.584 35.076", "Si -5.616 -1.867 36.424", "Si -7.591 -3.056 38.646", "Mo -10.032 -7.544 38.583", "Si -8.733 -5.230 38.440", "Si -1.771 -1.857 40.959", "Mo -4.276 -6.433 40.933", "Si -3.027 -4.118 40.910", "Si -3.672 -0.669 43.180", "Mo -6.226 -5.286 43.191", "Si -4.946 -2.949 43.181", "Si -3.533 -5.357 38.726", "Mo -6.096 -9.885 38.740", "Si -4.872 -7.577 38.593", "Si -5.599 -4.152 40.934", "Mo -8.139 -8.726 40.923", "Si -6.853 -6.422 40.886", "Si -7.518 -2.992 43.165", "Mo -10.073 -7.588 43.184", "Si -8.791 -5.270 43.168", "Si -3.574 -9.892 38.754", "Mo -2.430 -2.952 38.694", "Si -1.166 -0.769 38.840", "Si -5.561 -8.740 40.901", "Mo -4.313 -1.810 40.946", "Si -6.883 -11.025 40.900", "Si -7.514 -7.612 43.145", "Mo -6.229 -0.660 43.192", "Si -8.787 -9.883 43.159", "Si -7.456 -7.625 38.665", "Mo -6.316 -0.705 38.674", "Al -8.711 -9.926 38.340", "Si -9.404 -6.442 40.848", "Mo -4.302 -11.051 40.951", "Si -2.979 -8.712 40.910", "Si -3.662 -5.301 43.170", "Mo -6.225 -9.900 43.189", "Si -4.936 -7.572 43.176", "Si -3.721 -0.637 38.665", "Mo -6.204 -5.297 38.704", "Si -5.083 -2.862 38.794", "Si -9.441 -11.057 40.836", "Mo -8.162 -4.118 40.945", "Si -6.893 -1.799 40.901", "Si -3.658 -9.914 43.170", "Mo -2.386 -2.972 43.199", "Si -1.092 -0.642 43.186", "Si -4.736 -11.070 36.894", "Si -4.501 -4.098 36.974", "Si -9.441 -11.071 45.431", "Mo -8.155 -4.127 45.446", "Si -6.867 -1.796 45.428", "Si -3.667 -9.915 47.695", "Mo -2.381 -2.970 47.704", "Si -1.093 -0.643 47.695", "Si -5.594 -8.762 49.956", "Mo -4.307 -1.814 49.956", "Si -6.870 -11.035 49.956", "Si -7.518 -7.607 52.217", "Mo -6.231 -0.659 52.217", "Si -8.794 -9.880 52.217", "Si -1.743 -1.834 45.437", "Mo -4.304 -6.436 45.449", "Si -3.019 -4.111 45.439", "Si -3.668 -0.676 47.696", "Mo -6.231 -5.280 47.702", "Si -4.944 -2.953 47.696", "Si -9.443 -11.072 49.956", "Mo -8.156 -4.124 49.956", "Si -6.870 -1.796 49.956", "Si -3.668 -9.917 52.217", "Mo -2.382 -2.969 52.217", "Si -1.095 -0.641 52.217", "Si -9.440 -6.454 45.432", "Mo -4.305 -11.053 45.448", "Si -3.015 -8.726 45.428", "Si -3.668 -5.297 47.697", "Mo -6.230 -9.899 47.702", "Si -4.943 -7.573 47.695", "Si -5.594 -4.143 49.956", "Mo -8.156 -8.744 49.956", "Si -6.870 -6.415 49.956", "Si -7.518 -2.988 52.217", "Mo -10.081 -7.589 52.217", "Si -8.794 -5.260 52.217", "Si -5.593 -4.145 45.435", "Mo -8.154 -8.745 45.445", "Si -6.868 -6.421 45.430", "Si -7.518 -2.987 47.694", "Mo -10.079 -7.589 47.702", "Si -8.793 -5.264 47.694", "Si -1.744 -1.833 49.956", "Mo -4.307 -6.434 49.956", "Si -3.020 -4.106 49.956", "Si -3.668 -0.678 52.217", "Mo -6.231 -5.279 52.217", "Si -4.944 -2.951 52.217", "Si -5.592 -8.762 45.432", "Mo -4.305 -1.817 45.452", "Si -6.867 -11.035 45.434", "Si -7.518 -7.607 47.694", "Mo -6.231 -0.660 47.702", "Si -8.793 -9.882 47.693", "Si -9.443 -6.452 49.956", "Mo -4.307 -11.053 49.956", "Si -3.020 -8.725 49.956", "Si -3.668 -5.297 52.217", "Mo -6.231 -9.898 52.217", "Si -4.944 -7.570 52.217"]}, "run_times": ["r²SCAN relaxation in our DFT code, 31 runs (251 to 252 atoms): 315 to 626 s each on 16 vCPUs (AMD EPYC, Intel Xeon).", "search of the dopant's sites with the learned potential PET-MAD (251 atoms): 1,197 s on 16 vCPUs (Intel Xeon).", "r²SCAN single point in our DFT code, 13 runs (2 to 251 atoms): 3 to 259 s each on 16 vCPUs (AMD EPYC).", "r²SCAN single point in our DFT code, 17 runs (251 to 502 atoms): 174 to 497 s each on 32 vCPUs (AMD EPYC).", "run in our DFT code that needed a larger machine, 3 runs (251 atoms): 380 to 486 s each on 16 vCPUs (AMD EPYC).", "HSE06 single point in our DFT code, 12 runs (251 atoms): 147 to 600 s each on 32 vCPUs (AMD EPYC).", "r²SCAN relaxation in our DFT code, 4 runs (502 atoms): 751 to 1,142 s each on 32 vCPUs (AMD EPYC).", "r²SCAN band edges of a bulk crystal in our DFT code, 2 runs (2 atoms): 5 s each on 16 vCPUs (AMD EPYC).", "HSE06 band edges of a bulk crystal in our DFT code (2 atoms): 7 s on 16 vCPUs (AMD EPYC)."]}